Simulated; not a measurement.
{"formula": "CaLaNi8C2", "space_group": "P6/mmm", "property": "optical response and colour of a metal", "method": {"name": "r²SCAN", "program": "dft", "known_error": "In our tests on 21 metals, its reflectance near 633 nm missed the measured one by 4 percentage points in the median, but by 19 to 28 in copper, TiN and AuAl₂, and in an earlier test by 38 in VN."}, "notes": ["The spectrum is that of independent particles, without local fields or spin–orbit coupling. The free electrons' damping isn't calculated, but taken as 0.1 eV. The transitions between bands are smeared by 0.1 eV, and their lifetimes, which would smooth peaks and dips, are left out.", "A reflectance is a flat surface's at normal incidence, and the colour is that of its mirror reflection in daylight. They and ε are means over polarisations. The film is free-standing and has that mean ε, and the sunlight is AM1.5G. The sphere is far smaller than the wavelength, and a value for a range is a mean over photon energy.", "r²SCAN misplaces the f levels of La, so the transitions from or to them are unreliable.", "The lowest plasmon is taken as the first energy at which ε₁ rises through zero with an ε₂ under 2, or under 5 if that zero is sharp. The strongest peak of energy loss can lie far higher. Over 8 eV ε₁ often grazes zero, so the plasmon can be many eV wide, and another zero could have counted. Its energy hasn't been tested against measurement."], "structure": {"cell": {"a": 5.036, "c": 6.709}, "sites": [["Ca", "1a", 0, 0, 0], ["La", "1b", 0, 0, 0.5], ["Ni", "2d", "1/3", "2/3", 0.5], ["Ni", "6i", 0.5, 0, 0.1914], ["C", "2c", "1/3", "2/3", 0]], "relaxed_in": "r²SCAN", "starting_structure": "a calculated one, made by putting other elements into a structure from the Materials Project or the Crystallography Open Database and relaxing it with the learned potential PET-OMat"}, "values": {"unscreened_plasma_energy_of_free_electrons_eV": 2.62, "least_unscreened_plasma_energy_over_polarisations_eV": 2.22, "polarisation_of_plasmon_and_onset": "along c", "lowest_plasmon_eV": 11.23, "interband_onset_eV": null, "reflectance_percent": {"450 nm": 53, "550 nm": 57, "633 nm": 55, "650 nm": 55}, "permittivity_at_633_nm": {"ε1": 0.87, "ε2": 23}, "interband_ε2": {"0.5 eV": 50, "0.75 eV": 47, "1 eV": 37, "1.25 eV": 29, "1.5 eV": 28, "2 eV": 23, "3 eV": 12, "5 eV": 7.4}, "colour_CIELAB": {"L*": 80, "a*": -1, "b*": 3, "C*": 3}, "sunlight_absorbed_by_an_opaque_piece_percent": 42, "daylight_through_a_10_nm_film_percent": 22, "width_of_hyperbolic_range_eV": 0.0, "absorption_of_a_small_sphere_in_water_um2_per_um3": {"400 to 700 nm": 16, "700 to 1350 nm": 4.9}, "mean_interband_ε2_from_800_to_2500_nm": 37}, "ground_state": {"method": "r²SCAN", "program": "dft", "energy_above_hull_meV_per_atom": 14, "magnetic_order": "none"}, "notes_on_the_results": {"notes": ["The free electrons' plasma energy is 2.62 eV (2.2 across c and 3.3 along c). The plasmon is given for light polarised along c, where the crystal conducts best. That polarisation's ε₁ first rises through zero at 0.72 eV, but with an ε₂ of 29 that is too damped to count as a plasmon. The lowest zero that is sharp, or has little loss, is the plasmon at 11.23 eV.", "Up to 8 eV, the mean ε₂ of the transitions between bands has a local peak of 10 at 4.4 eV. For light polarised along c, the ε₂ of the transitions between bands is already over 1 at 0.3 eV, the lowest energy that is looked at, so no onset is given. A clear window, in which it stays under 1 just above the plasmon, is looked for only where the plasmon lies under 5 eV.", "At 633 nm, by axis, ε is 1.6 + 22i across c and −0.56 + 24i along c. Depending on the polarisation, it reflects 54% across c and 57% along c, a contrast of 3 points.", "The absorption of a small sphere of it in water has no strong, clear peak between 0.5 and 5 eV, but rises to 71 μm² per μm³ by 5 eV. The sphere's plasmon needs ε₁ near −3.5 and a small ε₂.", "From 1.50 eV to 2.08 eV, ε₁ is negative for one polarisation and positive for another, and that is the widest of several such stretches. But to count as hyperbolic it has to be larger in size than ε₂ in both, and no such range is 0.05 eV wide. Within that stretch it comes nearest at 1.59 eV, where ε is 1.3 + 26i across c and −1.5 + 29i along c."]}, "run_times": {"this_property": ["r²SCAN single point with independent-particle optics (12 atoms, 567 k-points, 193 bands, k·p interpolation between the k-points): 2.6 min on 4 vCPUs (AMD EPYC)."]}}